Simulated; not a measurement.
{"formula": "Ag2Al13", "space_group": "P-1", "property": "plasma frequency and Fermi velocity", "method": {"name": "r²SCAN", "program": "The DFT code and BoltzTraP2 26.3.1", "known_error": "In our tests on 28 metals, its plasma frequencies missed the measured ones by 13% in the median and were mostly too high, most of all in the magnets Fe and FeSn, at 1.7 and 2.6 times the measured."}, "caution": "Some of these results are doubtful; see the notes after them.", "structure": {"cell": {"a": 4.907, "b": 6.435, "c": 8.448, "alpha": 102.91, "beta": 106.84, "gamma": 97.84}, "sites": [["Ag", "2i", 0.3923, 0.7973, 0.5333], ["Al", "1a", 0, 0, 0], ["Al", "2i", 0.0035, 0.0013, 0.3316], ["Al", "2i", 0.1992, 0.3985, 0.2636], ["Al", "2i", 0.2017, 0.3989, 0.9341], ["Al", "2i", 0.1989, 0.4002, 0.6019], ["Al", "2i", 0.3988, 0.799, 0.8676], ["Al", "2i", 0.4017, 0.7977, 0.1987]], "relaxed_in": "r²SCAN", "starting_structure": "a calculated one from the Alexandria database"}, "values": {"plasma_frequency_eV": null, "rms_fermi_velocity_1e5_m_per_s": null, "resistivity_times_mean_free_path_1e-16_ohm_m2": null}, "ground_state": {"method": "r²SCAN", "program": "dft", "energy_above_hull_meV_per_atom": 38, "magnetic_order": "none"}, "notes_on_the_results": {"notes": ["The sums over the Fermi surface are at 300 K, without spin–orbit coupling. The plasma frequency is Drude's, unscreened. All electrons are taken to have one mean free path λ, which isn't calculated. Correlations that make electrons heavier are left out. The figures below failed a check, so they are only a guide, and aren't given as values.", "The plasma frequency is 8.24 eV at 4° from the normal to the ac plane, 8.11 at 4° from a and 7.22 at 15° from c, with a root mean square of 7.87. The root-mean-square velocity is 10.4 × 10⁵ m/s. On their own k-mesh, these sums have 0.36 states per eV and atom at the Fermi level.", "The resistivity times λ is 8.23 × 10⁻¹⁶ Ω m² at 6° from the normal to the ac plane, 8.50 at 4° from a and 10.3 at 16° from c, with a harmonic mean of 8.91.", "These figures aren't settled: between the two densest k-meshes that were used, the lowest, the middle and the highest plasma frequency differ by 0.36, 0.43 and 0.65 eV, and their root mean square by 6%.", "A check of the slopes at some points suggests that the interpolation makes the plasma frequency about 3% too low."]}, "run_times": {"this_property": ["r²SCAN single point with band energies, 17 runs (15 atoms, 216 k-points): from 12 s (bands at 320 k-points) to 39 s (bands at 1,443 k-points) on 16 vCPUs, summing to 7.3 min.", "BoltzTraP2, band interpolation and Boltzmann transport, 3 runs (15 atoms): from 12 s (8 bands, 152 irreducible k-points) to 21 s (8 bands, 1,204 irreducible k-points) on 4 vCPUs (AMD EPYC), summing to 53 s.", "BoltzTraP2, band interpolation and Boltzmann transport, 2 runs (15 atoms, 9 bands): 48 s (3,571 irreducible k-points) and 4.8 min (10,102 irreducible k-points) on 32 vCPUs (AMD EPYC).", "Together these used 5.0 vCPU-hours."]}}